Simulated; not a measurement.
{"formula": "LaZnAsO", "space_group": "P4/nmm", "property": "point defect", "of": {"defect": "Al on Zn's site"}, "method": {"name": "r²SCAN supercell at one k-point, searched from several starting structures in PBEsol, corrected for its size, and set against HSE06's band edges", "program": "VASP 6.6.1, with our DFT code for the band edges and the permittivity, and pydefect 0.10.1 for the correction", "known_error": "Twenty donors' levels were 0.15 eV from measured ones on average, but the seven deeper than 0.1 eV were 0.4 off and the worst 1.4; formation energies were 0.5 eV off for Schottky and Frenkel pairs, nearly all in halides, and a like calculation of neutral oxygen vacancies was 0.8 eV off."}, "notes": ["Charges from +1 to −1 were calculated, in a supercell of 64 atoms whose images lie 11.6 Å apart. There, at one mean-value k-point, away from Γ, VASP relaxed eight defect structures with PBEsol, and then, with r²SCAN, the best at each charge that the defect held. A relaxation stops, often at its first step in the second functional, once it is predicted to gain under 4 meV more in the first or 8 meV in the second, and that gain is counted. One that runs out of steps may have up to 50 meV left. The size correction (after Kumagai and Oba) uses a static permittivity of 20 to 26 by axis.", "O₂ is taken as no richer than at 1000 K and 1 bar, and all else is at 0 K.", "Only the nearest neighbours are listed, so longer bonds may be left out."], "caution": "Some of these results are doubtful; see the notes after them.", "structure": {"origin_choice": 2, "cell": {"a": 4.09, "c": 9.109}, "sites": [["La", "2c", 0.25, 0.25, 0.3662], ["Zn", "2a", 0.75, 0.25, 0], ["As", "2c", 0.25, 0.25, 0.8314], ["O", "2b", 0.75, 0.25, 0.5]], "relaxed_in": "r²SCAN", "starting_structure": "a calculated one from the Materials Project"}, "values": {"host_band_gap_eV": 1.31, "stable_charges": [1, 0], "transition_levels": [{"charges": "+1/0", "above_valence_band_eV": 1.3, "below_conduction_band_eV": 0.01, "kind": "shallow donor"}], "formation_energy_with_fermi_level_at_valence_band_top_eV": {"+1": 0.51, "0": 1.81}, "formation_energy_with_fermi_level_in_mid_gap_eV": 1.16, "growth_for_these_energies": {"favours_the_defect": "most", "chemical_potentials_from_elements_at_0_K_eV": {"Al": -1.32, "Zn": -0.03}, "in_equilibrium_with": ["solid LaZn₃As₃ (structure by analogy)", "solid Al₂O₃ from the Materials Project", "solid LaAs from the Materials Project", "solid LaZn₁₃ from the Materials Project"]}}, "ground_state": {"method": "r²SCAN", "program": "our DFT code", "energy_above_hull_meV_per_atom": 0, "magnetic_order": "none"}, "notes_on_the_results": {"notes": ["Aligned by the mean electrostatic potential, HSE06's valence-band top lies 0.22 eV below r²SCAN's, and its conduction-band bottom 0.21 eV above r²SCAN's, whose gap is 0.88 eV with the supercell's settings. Unless it is said below, a deep level stays put while those edges move, so its depth changes by that edge's shift.", "The level (+1/0) is shallow: no deeper state of its electron was found by a search that began in PBEsol, and a hydrogen-like model with a calculated band mass of 0.25 free-electron masses binds it by under 0.01 eV.", "At a charge of +1, it has 4 As at 2.50 Å and 4 Zn at 2.95 Å, where Zn had 4 As at 2.56 Å and 4 Zn at 2.89 Å.", "At a charge of −1 the extra electrons spread widely from each of the search's usual starting structures that settled in PBEsol, whose conduction band lies too low. So three distorted starting structures were relaxed again at a k-point where that band lies 0.68 eV higher. None gave a settled structure with those electrons localised in the gap. A DX centre isn't ruled out.", "The remaining notes are on the crystal's structure and ground state.", "At its size, the gap in r²SCAN is typically 20 to 40% too narrow, by our tests, and can be under half the real one."]}, "run_times": {"this_property": ["Our DFT code, r²SCAN single point (8 atoms, 64 k-points): 7 s on 4 vCPUs (AMD EPYC).", "Our DFT code, HSE06 single point with band energies (8 atoms, 147 k-points, bands at 3 k-points): 74 s on 16 vCPUs (AMD EPYC).", "Our DFT code, r²SCAN single point with band energies (8 atoms, 128 k-points, bands at 4 k-points): 8 s on 4 vCPUs (AMD EPYC).", "Our DFT code, r²SCAN DFPT Γ-point phonons, permittivity and Born charges with their ground state (8 atoms, 144 k-points, 1,152-point k-mesh for the density and further k-points of its own for the field's response): 57 s on 16 vCPUs (AMD EPYC).", "pydefect, finite-size charge corrections, 7 runs: 2 s each on 4 vCPUs (AMD EPYC), summing to 14 s.", "Its runs, timed or not, include those on the perfect crystal, and any on an element, but not those behind its hull of competing phases."]}}